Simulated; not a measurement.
{"formula": "BaAuSe3", "space_group": "P2_1/m", "property": "Seebeck coefficient against doping and temperature", "of": {"carriers": "electrons"}, "method": {"name": "Boltzmann equation at a constant relaxation time, on HSE06's bands with spin–orbit coupling, as our own script fitted them to its levels and r²SCAN's", "program": "The DFT code and BoltzTraP2 26.3.1", "known_error": "In our tests on five undoped semimetals at 300 K, it had the wrong sign in two, and missed the measured coefficients by 8 to 79 μV/K, while it gave another, Fe₂VAl, a false gap of about 1 eV. In later tests with the DFT code on ScAs and WSi₂, whose bands overlap by over 1 eV, it had the right signs, and missed their small coefficients by up to 7 μV/K. Our only test on a doped crystal whose bands overlap by over 0.1 eV in r²SCAN was Cu₃SbSe₄, which is really a semiconductor, and there it missed measured coefficients by up to 370 μV/K. Our checks add no k-points between the lines that a note describes, so a value can occasionally be off by several times what they show, above all where many bands cross near an edge, as in a supercell."}, "notes": ["Each mass is that of one parabolic band with as many electrons and the same conductivity or Seebeck coefficient. Those are of the electrons alone, and count the undoped crystal's own among them. The Seebeck mass is null where no such band was found.", "While one sign of carrier conducts, the coefficient depends on how the relaxation time changes with energy, and not on its length. The second set of values has scattering in proportion to the density of states, which in doped crystals missed measurements by more, nearly always falling short, and sometimes had the wrong sign. Among undoped semimetals it had the measured sign in CoSi, NbP, NbAs, TaAs and ScAs, but on r²SCAN's bands not in Fe₂VAl.", "The highest power factor is sought among the dopings of 10¹⁷ to 10²¹ per cm³ that give the coefficient the carriers' own sign, and leave the Fermi level within 0.5 eV of the overlap.", "Doping only moves the Fermi level in the static crystal's bands, which is crude at 10²¹ per cm³. Phonon drag and polarons are left out, and whether the crystal can be so doped or so heated isn't calculated."], "caution": "Some of these results are doubtful; see the notes after them.", "structure": {"cell": {"a": 5.416, "b": 5.429, "c": 10.54, "beta": 100.2}, "sites": [["Ba", "2e", -0.0036, 0.25, 0.2763], ["Au", "2e", 0.5805, 0.25, 0.887], ["Se", "2e", 0.1975, 0.25, 0.5974], ["Se", "2e", 0.4289, 0.25, 0.0935], ["Se", "2e", 0.644, 0.25, 0.6604]], "relaxed_in": "r²SCAN+rVV10", "starting_structure": "a calculated one from the Alexandria database"}, "values": {"net_doping_per_cm3": [1e+18, 1e+19, 1e+20, 1e+21], "seebeck_coefficient_microvolt_per_K": {"300 K": [0, 0, 0, 2], "600 K": [0, 0, 0, 3], "900 K": [-1, -1, 0, 4]}, "seebeck_coefficient_with_scattering_by_density_of_states_microvolt_per_K": {"300 K": [0, 0, 0, 14], "600 K": [-1, -1, 0, 21], "900 K": [-2, -2, 0, 25]}, "seebeck_coefficient_by_axis_microvolt_per_K": {"best conducting": {"300 K": [0, 0, 0, 3], "600 K": [-1, 0, 0, 5], "900 K": [-1, -1, 0, 6]}, "second": {"300 K": [null, null, null, null], "600 K": [null, null, null, null], "900 K": [null, null, null, null]}, "third": {"300 K": [null, null, null, null], "600 K": [null, null, null, null], "900 K": [null, null, null, null]}}, "conductivity_over_relaxation_time_1e18_per_ohm_m_s": {"300 K": [230, 230, 230, 220], "600 K": [230, 230, 230, 220], "900 K": [230, 230, 230, 220]}, "conductivity_over_relaxation_time_by_axis_1e18_per_ohm_m_s": {"best conducting": {"300 K": [690, 690, 690, 640], "600 K": [680, 680, 680, 650], "900 K": [680, 680, 680, 650]}, "second": {"300 K": [null, null, null, null], "600 K": [null, null, null, null], "900 K": [null, null, null, null]}, "third": {"300 K": [null, null, null, null], "600 K": [null, null, null, null], "900 K": [null, null, null, null]}}, "undoped_seebeck_coefficient_microvolt_per_K": {"300 K": 0, "600 K": 0, "900 K": -1}, "undoped_seebeck_coefficient_with_scattering_by_density_of_states_microvolt_per_K": {"300 K": 0, "600 K": -1, "900 K": -2}, "undoped_seebeck_coefficient_by_axis_microvolt_per_K": {"best conducting": {"300 K": 0, "600 K": -1, "900 K": -1}, "second": {"300 K": null, "600 K": null, "900 K": null}, "third": {"300 K": null, "600 K": null, "900 K": null}}, "undoped_conductivity_over_relaxation_time_1e18_per_ohm_m_s": {"300 K": 230, "600 K": 230, "900 K": 230}, "undoped_conductivity_over_relaxation_time_by_axis_1e18_per_ohm_m_s": {"best conducting": {"300 K": 690, "600 K": 680, "900 K": 680}, "second": {"300 K": null, "600 K": null, "900 K": null}, "third": {"300 K": null, "600 K": null, "900 K": null}}, "undoped_carriers_of_each_sign_per_cm3": {"300 K": 2.7e+21, "600 K": 2.7e+21, "900 K": 2.7e+21}, "fermi_level_above_the_conduction_band_bottom_eV": {"300 K": [1.28, 1.28, 1.31, 1.62], "600 K": [1.28, 1.28, 1.31, 1.62], "900 K": [1.28, 1.28, 1.31, 1.61]}, "conductivity_mass_in_electron_masses": {"300 K": [0.59, 0.59, 0.6, 0.76], "600 K": [0.59, 0.59, 0.6, 0.75], "900 K": [0.6, 0.6, 0.61, 0.75]}, "seebeck_mass_in_electron_masses": {"300 K": [null, null, null, null], "600 K": [null, null, null, null], "900 K": [null, null, null, null]}, "highest_power_factor_over_relaxation_time_1e10_W_per_m_K2_s": {"300 K": null, "600 K": null, "900 K": null}, "doping_at_that_power_factor_per_cm3": {"300 K": null, "600 K": null, "900 K": null}, "seebeck_coefficient_at_that_power_factor_microvolt_per_K": {"300 K": null, "600 K": null, "900 K": null}, "overlap_of_these_bands_eV": 2.57}, "ground_state": {"method": "r²SCAN+rVV10", "program": "dft", "energy_above_hull_meV_per_atom": 112, "magnetic_order": "none"}, "notes_on_the_results": {"notes": ["The bands are r²SCAN's, corrected by a fit to HSE06's own levels at 48 k-points. Near the edges the fit misses a point that is left out of it by about 10 meV, on average.", "The bands have an overlap of 2.57 eV, against an overlap of 2.12 eV in r²SCAN with spin–orbit coupling. A narrow gap or an overlap can change much with the method, and these results with it. HSE06 was made self-consistent on a thin k-mesh, which can widen a narrow gap by about 0.05 eV.", "Within 0.3 eV of their bottom, the conduction bands have minima at Γ (one valley).", "The sums count the calculated bands' states within 1.2 eV of the band edges, with BoltzTraP2's limit on the Fermi function's argument (fd._FD_XMAX) set to 60. For the second set, our script finds the mean squared velocity at each energy in bins of 0.005 meV, on up to eight randomly shifted k-meshes.", "BoltzTraP2 interpolated the bands from 2,912 k-points that symmetry leaves distinct, and misses further points in and around the overlap by about 6 meV. The crystal's lattice planes lie up to 10.4 Å apart, so each k-point near a band edge was put on a line of 16 across the zone, at right angles to those planes. As a check, the sums were repeated with lines of half as many, and with a Fourier series that is smoother from one line to the next, and on a coarser mesh of the interpolated bands, each time with other random shifts. That changes the given tables of Seebeck coefficients and conductivities by 5% or less, with a coefficient's size taken as at least 86 μV/K and at most 500. Any that it changes by over 5%, or doesn't give, is null, as is an axis's coefficient wherever its conductivity is. So is any mass or power factor that rests on one, or itself changes by over 10%, or whose best doping isn't settled. The values along an axis are null wherever it conducts under 2% as well as the best, since the fit's errors of a few meV can exceed the bands' own dispersion along it.", "If the real crystal has a gap, even HSE06 may leave it too narrow or closed, since the structure was relaxed without one, which can move the bonds that set it.", "The undoped crystal's own electrons and holes change the coefficient by 10 μV/K or more up to 10²¹ per cm³ at 300 K, up to 10²¹ at 600 K and up to 10²¹ at 900 K, and the second set's often at heavier doping and lower temperature too. Those values, of which some even have their sign reversed, hang on the overlap, and on giving electrons and holes the same relaxation time.", "The undoped values hang on the overlap, and the coefficient above all on the assumption that electrons and holes have the same relaxation time.", "The values without an axis are for grains of all orientations side by side. In so low a symmetry the axes are the conductivity's principal ones, which are found anew at each doping and temperature. It can conduct under 5% as well along the second and along the third as it does at best, so the coefficient there is of little use, and a few carriers of the other sign can set it."]}, "run_times": {"this_property": ["r²SCAN single point (10 atoms, 36 k-points): 12 s on 4 vCPUs (AMD EPYC).", "r²SCAN single point (10 atoms, 320 k-points): 13 s on 16 vCPUs (AMD EPYC).", "r²SCAN single point with band energies (10 atoms, 144 k-points, bands at 240 k-points): 17 s on 16 vCPUs (AMD EPYC).", "r²SCAN+SOC single point with band energies, 14 runs (10 atoms, 180 k-points): from 18 s (bands at 12 k-points) to 2.4 min (bands at 86 k-points) on 16 vCPUs, summing to 17 min.", "Gaussian-process model of a hybrid's correction to the bands, 4 runs: 1 s each on 4 vCPUs (AMD EPYC), summing to 4 s.", "HSE06+SOC single point with band energies, 3 runs (10 atoms, 12 k-points, light settings): from 79 s (bands at 18 k-points) to 3.4 min (bands at 12 k-points) on 16 vCPUs, summing to 8.0 min.", "r²SCAN+SOC single point with band energies, 21 runs (10 atoms, 180 k-points): from 64 s (bands at 100 k-points) to 5.7 min (bands at 99 k-points) on 16 vCPUs (Intel Xeon), summing to 50 min.", "BoltzTraP2, band interpolation and Boltzmann transport, 2 runs (10 atoms, 14 bands, 2,912 irreducible k-points): 2.9 to 3.0 min each on 16 vCPUs (Intel Xeon).", "BoltzTraP2, band interpolation and Boltzmann transport, 2 runs (10 atoms, 14 bands): 83 s (1,868 irreducible k-points) and 1.8 min (2,912 irreducible k-points) on 4 vCPUs.", "BoltzTraP2, band interpolation and search for valleys (10 atoms, 14 bands, 822 irreducible k-points): 30 s on 4 vCPUs (AMD EPYC).", "Together these used 22 vCPU-hours."]}}